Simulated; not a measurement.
{"formula": "Y4Co3Ga16", "space_group": "P4/mmm", "property": "electron–phonon coupling and superconductivity", "method": {"name": "Harmonic phonons and their coupling to the electrons by linear response in r²SCAN, without spin–orbit coupling, and then the isotropic Eliashberg equations, with an assumed μ* of 0.13, the conventional value (arXiv:cond-mat/9604124), which we take at the phonons' root mean square energy", "program": "dft", "known_error": "In our tests on 39 superconductors it gave 0.3 to 5.5 times the measured transition temperature, and typically 1.3 times, on 20 its λ was typically 1.5 times the value inferred from experiment, and a few metals that hardly superconduct, or don't, got transitions of up to 12 K."}, "notes": ["The mesh of phonons stands for a supercell 11 Å wide. The electrons' smearing of 0.4 eV, with which the phonons were calculated, can hide a weak charge-density wave. For the sums over the Fermi surface, the phonons and their coupling were interpolated onto a much denser mesh.", "With an eighth of the points on the mesh for the Fermi surface, λ comes out within 1%. The full mesh's density of states is within 3% of the converged one. The phonons' own mesh wasn't refined. At q = (0, 0, 0.5), q = (0.5, 0, 0.5) and q = (0.5, 0.5, 0.5) in the reciprocal axes of the cell that is given, where a distortion would double the primitive cell, the phonons are merely interpolated, so an instability there could be missed.", "A transition temperature of zero means that none was found down to 0.1 K."], "caution": "Some of these results are doubtful; see the notes after them.", "values": {"electron_phonon_coupling_lambda": 0.16, "lambda_by_the_element_that_moves": {"Y": 0.03, "Co": 0.02, "Ga": 0.12}, "three_lowest_branches_share_of_lambda_percent": 8, "most_strongly_coupled_share_of_the_zone_that_gives_half_of_lambda_percent": 46, "superconducting_temperature_K": 0.0, "superconducting_temperature_at_other_mu_star_K": {"0.10": 0, "0.16": 0}, "superconducting_temperature_anisotropic_K": 0.0, "sommerfeld_coefficient_with_phonon_enhancement_mJ_per_K2_per_mol_of_formula_units": 9.4, "states_of_both_spins_at_fermi_level_per_eV_per_atom": 0.15, "plasma_energy_eV": 2.7, "root_mean_square_fermi_speed_1e6_m_per_s": 0.57, "coupling_weighted_logarithmic_mean_phonon_energy_meV": 17, "coupling_weighted_root_mean_square_phonon_energy_meV": 19, "lambda_times_mean_square_phonon_energy_meV2": 61, "phonon_energy_below_which_half_of_lambda_lies_meV": 17, "highest_phonon_energy_meV": 33}, "structure": {"cell": {"a": 5.978, "c": 11.015}, "sites": [["Y", "4i", 0, 0.5, 0.1953], ["Co", "1a", 0, 0, 0], ["Co", "2e", 0, 0.5, 0.5], ["Ga", "2g", 0, 0, 0.2194], ["Ga", "2h", 0.5, 0.5, 0.1931], ["Ga", "4j", 0.281, 0.281, 0], ["Ga", "8r", 0.2493, 0.2493, 0.3854]], "relaxed_in": "r²SCAN", "starting_structure": "a calculated one from the Materials Project"}, "ground_state": {"method": "r²SCAN", "program": "dft", "energy_above_hull_meV_per_atom": 0, "magnetic_order": "none"}, "notes_on_the_results": {"notes": ["The density of states is averaged over much less than 0.1 eV, and a mean over that range differs from it."]}, "run_times": {"this_property": ["r²SCAN single point (23 atoms, 32 k-points): 12 s on 4 vCPUs (AMD EPYC).", "r²SCAN single point (23 atoms, 216 k-points): 15 s on 16 vCPUs (AMD EPYC).", "r²SCAN relaxation (23 atoms, 100 k-points, 2 steps): 10 s on 16 vCPUs (AMD EPYC).", "r²SCAN DFPT electron–phonon coupling with its ground state, Boltzmann resistivity and Eliashberg equations (23 atoms, 108 k-points, 4-point q-mesh, 2,048-point fine k- and q-mesh): 32 min on 60 vCPUs (AMD EPYC).", "Together these used 32 vCPU-hours."]}}